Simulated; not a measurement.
{"formula": "Ti3Pd4In2", "space_group": "C2/m", "property": "magnetic ground state among collinear orders", "method": {"name": "r²SCAN", "program": "dft", "known_error": "On metals with no moment on V to Ni or in an f shell in our tests, it told rightly whether a magnet has a net moment or is an antiferromagnet in 4 of 7, gave moments to 7 of 18 that have no magnetic order, and made weak magnets' moments several times too large. Its competing phases and elements may have used any of our builds. Put on one zero, their energies agreed within 0.13 meV per atom in nine of ten, but about one magnetic run in fifty ended in another state."}, "notes": ["The moments are spins alone, and a site's is that within a sphere whose radius is about 0.4 of its atom's shortest bond.", "A label such as Ti2 counts that element's sites, in the structure's order.", "r²SCAN can give a metal moments that are too large, or that the real one lacks, and can choose the wrong order."], "caution": "Some of these results are doubtful; see the notes after them.", "values": {"magnetic_order": "antiferromagnetic", "kind_of_order_is_decided_in_this_method": true, "net_moment_μB_per_formula_unit": 0.0, "site_moments_μB": {"Ti2": [0.75, -0.75]}, "list_of_orders": [{"order": "spins opposed in 1/3 of the Ti2–Ti2 pairs at 2.85 Å, 2/3 at 4.50 Å and 2/3 at 7.76 Å", "energy_meV_per_magnetic_atom": -2.3}, {"order": "parallel spins", "energy_meV_per_magnetic_atom": 0}, {"order": "the ground state's order (spins opposed in 1/3 of the Ti2–Ti2 pairs at 2.85 Å, 2/3 at 4.50 Å and 1/3 at 7.76 Å)", "energy_meV_per_magnetic_atom": 0.0}, {"order": "spins opposed in none of the Ti2–Ti2 pairs at 2.85 Å, none at 4.50 Å and all at 7.76 Å", "energy_meV_per_magnetic_atom": 0.1}]}, "structure": {"cell": {"a": 8.015, "b": 4.357, "c": 8.52, "beta": 93.93}, "sites": [["Ti", "2a", 0, 0, 0], ["Ti", "4i", 0.3265, 0, 0.43], ["Pd", "4i", 0.0048, 0, 0.6625], ["Pd", "4i", 0.3342, 0, 0.0955], ["In", "4i", 0.3372, 0, 0.7748]], "relaxed_in": "r²SCAN", "starting_structure": "a calculated one from the Alexandria database"}, "ground_state": {"method": "r²SCAN", "program": "dft", "energy_above_hull_meV_per_atom": 13}, "notes_on_the_results": {"notes": ["By their coarse meshes of k-points, the list's energies can be several meV off.", "The crystal's relaxation began in space group P-3m1 with 9 atoms in the primitive cell, and didn't keep that symmetry.", "Spins are parallel out to 2.81 Å, and opposed in all of the Ti2–Ti2 pairs at 2.95 Å. The spins form alternating (101) layers, 2.8 Å apart.", "This is the lowest state found from ten collinear starts. The list's distances and energies, per magnetic atom, are from rougher runs with fewer k-points, on the structure relaxed from parallel spins. With the two compared states relaxed and with the full k-points, this state lies 13.9 meV per magnetic atom below parallel spins. The order that is lowest in the list ends 0.2 meV per magnetic atom above this one. The list leaves out further states, from +18.0 up. The atoms that count as magnetic here are 2/3 of the Ti.", "This order ends lower than in the list, after a relaxation that strains the crystal by up to 5.1% and shifts atoms by up to 0.05 Å."]}}